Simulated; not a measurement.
{"formula": "InCrO4F", "space_group": "C2/m", "property": "orbital make-up of the electronic states", "method": {"name": "r²SCAN, with Löwdin's projections of the states", "program": "our DFT code", "known_error": "In our tests on 61 crystals, our DFT code and VASP agreed within 0.05 eV on a centre and 1 point on a share nine times in ten, but another choice of orbitals often changes a share by 10 to 60% of itself, and typically moves a centre by 0.1 eV, or by 0.3 for an early metal's d and 0.7 for a metal's p."}, "notes": ["Our DFT code projects the states on free atoms' orbitals, made orthogonal by Löwdin's method, and our own script averages over energy, so counts and shares are approximate.", "A shell's centre is the mean energy of the middle 80% of its filled states, over all its element's atoms, and its marks are the means around their 10% and 90% points. Its count includes its share of the bonds, so a formally empty shell has one too.", "What a shell has below the lowest energy that is counted, as in the 2s bands of N, O and F, is left out, so its count can be short.", "Energies are from the valence-band top, and states are counted down to −12 eV, or −17 for In 5s. A shell may have gaps between its marks, so its centre is a mean and needn't be a level. Weight in a distant band can pull a mark far out, and the centre too.", "The shares of the highest filled and the lowest empty state are means over any states that are degenerate with them. Those within 0.3 eV can differ, since a flatter band nearby can outweigh that state.", "The rest of the states lies in shells that aren't named, such as most elements' outer s, or in no orbital, as between the atoms. Most metals' empty p shells aren't projected on, so their neighbours' counts and shares take in part of that weight.", "These states are calculated without spin–orbit coupling, which would split In 5p.", "The remaining notes are on the crystal's structure and ground state.", "In a chromate or an alkali metal's vanadate, the gap in r²SCAN can be too wide, as four were by 15 to 23% in our tests."], "values": {"filled_shells": {"In 5s": {"electrons_per_atom": 0.4, "centre_eV": -5.4, "lower_mark_eV": -5.7, "upper_mark_eV": -4.0}, "In 5p": {"electrons_per_atom": 0.6, "centre_eV": -3.7, "lower_mark_eV": -4.4, "upper_mark_eV": -1.6}, "Cr 3d": {"electrons_per_atom": 3.8, "centre_eV": -3.55, "lower_mark_eV": -4.7, "upper_mark_eV": -2.6}, "O 2p": {"electrons_per_atom": 4.7, "centre_eV": -1.99, "lower_mark_eV": -4.4, "upper_mark_eV": -0.3}, "F 2p": {"electrons_per_atom": 5.5, "centre_eV": -2.46, "lower_mark_eV": -4.2, "upper_mark_eV": -1.5}}, "shares_within_0.3_eV_of_the_valence_band_top_percent": {"O 2p": 97, "F 2p": 1, "the rest": 1}, "shares_within_0.3_eV_of_the_conduction_band_bottom_percent": {"Cr 3d": 53, "O 2p": 32, "In 5s": 5, "In 5p": 2, "F 2p": 1, "the rest": 6}, "shares_of_the_highest_filled_state_percent": {"O 2p": 99, "the rest": 1}, "shares_of_the_lowest_empty_state_percent": {"Cr 3d": 54, "O 2p": 29, "In 5s": 6, "In 5p": 4, "F 2p": 1, "the rest": 7}}, "structure": {"cell": {"a": 8.607, "b": 6.9, "c": 8.431, "beta": 119.31}, "sites": [["In", "4i", 0.1744, 0, 0.2082], ["Cr", "4i", 0.3528, 0, 0.6885], ["O", "4i", 0.1998, 0, 0.4724], ["O", "4i", 0.4515, 0, 0.2982], ["O", "8j", 0.1703, 0.3081, 0.2114], ["F", "4i", 0.1065, 0, 0.9325]], "relaxed_in": "r²SCAN", "starting_structure": "a calculated one from the Alexandria database"}, "ground_state": {"method": "r²SCAN", "program": "our DFT code", "energy_above_hull_meV_per_atom": 0, "magnetic_order": "none"}, "run_times": {"this_property": ["Our DFT code, r²SCAN single point with density of states (14 atoms, 5×5×5 k-mesh, 11×11×11 k-mesh for the density of states): 30 s on 16 vCPUs (AMD EPYC)."]}}